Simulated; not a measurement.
{"fragment": "HCO", "formula": "CHO", "face": "PtSi(011)", "about": "Part of a network of reactions for the thermal atomic layer deposition of PtSi on itself. The slab was cut from the crystal at rev-vdW-DF2's lattice (a = 5.657, b = 3.626, c = 5.967 Å), and is 8.2 Å thick, with its lowest 50% of atoms held and Si outermost. In rev-vdW-DF2 it had the lowest surface energy of 37 endings of 9 low-index faces that aren't polar, each in its smallest cell, at chemical potentials midway between those of the film's equilibria with its two neighbouring solids. In rev-vdW-DF2's tests of this slab with Cl, CO and an adatom, a finer k-mesh than the energies' moved an energy of adsorption by up to 0.02 eV (1.4%), and more held layers by 0.11 eV (9.7%), where the percentages are of those energies' mean size.", "method": "Plane-wave PAW DFT. rev-vdW-DF2 made the structures and vibrations, from starts that learned potentials proposed, and r²SCAN+rVV10, optB88-vdW and RPBE are single points on those structures. optB88-vdW is close kin to rev-vdW-DF2, so their agreement shows little, and RPBE has no dispersion, so it binds large fragments too weakly. A star marks what is adsorbed. Each fragment is alone in its cell on a clean face, where a film that grows is crowded and rough. Energies are electronic, with no zero-point energy unless they say so. The slab is Pt48Si48, with its lowest 48 atoms held, in a cell of 1.58 nm² by 25 Å, with a dipole correction. Its k-mesh is 2×2 shifted for structures and 2×2 shifted for energies, which are extrapolated from a Gaussian smearing of 0.2 eV. Each energy had a search for lower electronic states. rev-vdW-DF2's also tested for a magnet, and the other methods have spin only where it found one. Free molecules and solids were relaxed in rev-vdW-DF2 too, in cells and meshes of their own, and each method has one cutoff for them and the slab. Atoms count as bonded within 1.22 times the sum of their covalent radii plus 0.1 Å, and hollows of different stacking aren't told apart. Wavenumbers are with the slab held still, so by the reduced mass the stretch of a bond to one of its atoms is too low, by up to about half where that atom is much the lighter.", "search": "The learned potential PET-MAD relaxed 40 starts, which were made by docking it at random sites. It then tried 16 changes to the lowest. Another learned potential relaxed 96 more starts. DFT relaxed 4 of the proposed structures.", "known_errors": ["Against 9 binding energies of H, O and small molecules on Ru, Rh and Ir, derived from measurements, the mean absolute error was 0.33 eV (29% of the mean size) in rev-vdW-DF2, 0.49 (43%) in r²SCAN+rVV10, 0.33 (29%) in optB88-vdW and 0.29 (25%) in RPBE. In rev-vdW-DF2, all of them were too strong. RPBE's error is mostly that of NH₃ and two alkanes, which it binds too weakly or not at all. In rev-vdW-DF2, 7 differences between them of over 0.2 eV (0.61 on average) were 25% off, and 100% had the right sign. So rev-vdW-DF2 missed our pass mark (0.2 eV and 25%, with differences under 50% off and 85% right in sign). Trends between faces are barely tested. No measured case had a halogen, a precursor or a large ligand, or was on Mo or a compound.", "A random 75 early fragments were searched again, about three times as hard and from another seed. In rev-vdW-DF2 that found a state over 0.1 eV lower (3% of a mean formation energy) in 6 of them, by at most 0.8 eV. The larger ones among them had had about 50 to 65 starts on PET-MAD, where later ones have 112."], "first_starts_that_became_something_else_on_PET-MAD": {"CO* + H*": 2}, "formation_energy_eV": {"reaction": "CH4(g) + H2O(g) → HCO* + 2.5 H2(g)", "rev-vdW-DF2": 1.47, "r²SCAN+rVV10": 1.51, "optB88-vdW": 1.44, "RPBE": 2.03, "range": "0.59 eV, 37% of their mean size (0.07 eV without RPBE)", "signs": "agree"}, "in_rev-vdW-DF2": {"bonded": "C to 1 Pt and 1 Si; O to 1 Si", "bonds_to_the_slab_Å": {"C1–Si(s)": [1.91], "C1–Pt(s)": [2.28], "O3–Si(s)": [1.71]}, "own_bonds_Å": {"C1–H2": 1.1, "C1–O3": 1.4}, "bader_charge_e": -1.38, "bader_charges_e": {"C1": -0.18, "H2": 0.08, "O3": -1.27}, "work_function_eV": {"clean": 5.07, "with_it": 5.04}, "d_band_centre_of_the_bonded_atoms_when_clean_eV": -3.52, "largest_move_of_a_slab_atom_Å": 0.22, "poses_and_their_eV_above_it_on_the_structures_mesh": [["C to 1 Pt and 1 Si; O to 1 Si", 0.0], ["C to 1 Pt and 1 Si; O to 1 Si", 0.02], ["C to 1 Pt and 1 Si; O to 1 Si", 0.05], ["C to 1 Si", 0.19]], "structure_Å": "C1 0.00 0.00 1.11; H2 -0.81 -0.02 1.85; O3 0.91 1.03 1.39; Pt(s) -0.51 0.42 -1.07; Si(s) 0.49 -1.53 0.08; Si(s) 1.54 1.55 -0.11"}, "run_times": ["a search for a fragment's poses with the learned potential PET-MAD (99 atoms): 199 s on 16 vCPUs (Intel Xeon).", "relaxations with a learned potential, and not DFT (99 atoms): 10 s on one shared H100.", "rev-vdW-DF2 relaxation of a slab, 5 runs (96 to 99 atoms): 43 to 162 s each on 16 vCPUs (AMD EPYC).", "rev-vdW-DF2 single point on a slab, with a search for lower electronic states, 3 runs (96 to 99 atoms): 25 to 335 s each on 16 vCPUs (AMD EPYC).", "r²SCAN+rVV10 single point on a slab, with a search for lower electronic states, 2 runs (96 to 99 atoms): 137 to 166 s each on 16 vCPUs (AMD EPYC).", "optB88-vdW single point on a slab, with a search for lower electronic states, 2 runs (96 to 99 atoms): 42 to 100 s each on 16 vCPUs (AMD EPYC, Intel Xeon).", "RPBE single point on a slab, with a search for lower electronic states, 2 runs (96 to 99 atoms): 25 to 106 s each on 16 vCPUs (AMD EPYC, Intel Xeon).", "rev-vdW-DF2 force constants of an adsorbate by finite differences in the DFT code (99 atoms): 520 s on 16 vCPUs (AMD EPYC)."]}